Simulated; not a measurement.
{"formula": "Rb2WOCl5", "space_group": "I4mm", "property": "effective masses", "method": {"name": "r²SCAN+U+rVV10 without spin–orbit coupling or phonons, as the bare bands' conductivity masses, averaged over each edge's carriers at 300 K", "program": "The DFT code and BoltzTraP2 26.3.1"}, "notes": ["A carrier's mass is the harmonic mean over directions.", "The distance to the next band is the least at one k-point, among the states within 0.1 eV of the edge.", "The masses are averaged over magnetic domains.", "Spin–orbit coupling on its heavy atoms can change the masses markedly.", "The moments are held in their order, which a real crystal may have lost at 300 K. Another order, even of nearly the same energy, can halve or double a heavy mass.", "These masses can depend strongly on the U, and with the same U two codes differed by a quarter in one of our tests. Real carriers in such a crystal may hop as small polarons, which are left out.", "The remaining notes are on the crystal's structure and ground state.", "The magnetic orders were compared without spin–orbit coupling, which is strong on W, and can change which is lowest.", "r²SCAN+U+rVV10 can choose the wrong magnetic order, or give one to a crystal that really has none.", "A U can give moments to a compound with one d electron that really has none, as it does the metal SrVO₃, and VO₂, whose ions really pair."], "caution": "Some of these results are doubtful; see the notes after them.", "structure": {"cell": {"a": 6.98, "c": 9.671}, "sites": [["Rb", "4b", 0, 0.5, 0], ["W", "2a", 0, 0, 0.2283], ["O", "2a", 0, 0, 0.0518], ["Cl", "2a", 0, 0, 0.4902], ["Cl", "8c", 0.2426, 0.2426, 0.2513]], "relaxed_in": "r²SCAN+U+rVV10 (U = 3 eV on W)", "starting_structure": "a calculated one from the Alexandria database"}, "values": {"electron_mass_mₑ": 4.0, "electron_masses_by_direction_mₑ": {"in the ab plane": 5.3, "along c": 2.7}, "electron_density_of_states_mass_mₑ": 4.8, "effective_density_of_conduction_states_at_300_K_per_cm3": 2.6e+20, "distance_to_the_next_conduction_band_of_its_spin_eV": 0.02, "hole_mass_mₑ": 9.2, "hole_masses_by_direction_mₑ": {"in the ab plane": 6.8, "along c": 29}, "hole_density_of_states_mass_mₑ": 7.2, "effective_density_of_valence_states_at_300_K_per_cm3": 4.9e+20, "distance_to_the_next_valence_band_of_its_spin_eV": 0.5}, "ground_state": {"method": "r²SCAN+U+rVV10", "program": "dft", "energy_above_hull_meV_per_atom": 0, "magnetic_order": "antiferromagnetic"}, "notes_on_the_results": {"notes": ["HSE06 puts a band edge in another valley, so the masses may differ from these.", "The magnetic cell is twice as large as the crystal's primitive cell. That folds the bands, so the next band can be the same one, brought from another wavevector.", "The remaining notes are on the crystal's structure and ground state.", "The gap in r²SCAN+U+rVV10 may be too narrow, but a U on Mo or W can also open a gap in a crystal that is really a metal."], "on_the_method": {"known_error": "We have no test on magnets or on bands as narrow as its electrons' and holes', whose masses depend strongly on the functional and the U, and whose real carriers often hop as small polarons."}}, "run_times": {"this_property": ["r²SCAN+U+rVV10 single point with band energies, 6 runs (18 atoms, 96 k-points, spin-polarised): from 27 s (bands at 26 k-points) to 3.4 min (bands at 320 k-points) on 16 vCPUs (Intel Xeon), summing to 9.7 min.", "BoltzTraP2, band interpolation and Boltzmann transport (18 atoms, 10 bands, 175 irreducible k-points): 4 s on 4 vCPUs (AMD EPYC).", "Together these used 2.6 vCPU-hours."]}}